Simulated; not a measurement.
{"formula": "CuMn5Br12", "space_group": "C2/m", "property": "altermagnetism and spin splitting", "method": {"name": "r²SCAN+U+rVV10 (U = 1.7 eV on Mn)", "program": "dft", "known_error": "Its classing of a given order agreed with a second analysis for all 137 antiferromagnets in our tests, so it is as sure as the calculated order and structure."}, "notes": ["The remaining notes are on the crystal's structure and ground state.", "r²SCAN binds monovalent Cu in halides too weakly against divalent Cu and the metal, by 0.3 to 0.5 eV for each Cu atom in our tests against measurement. So it makes the real CuCl, CuBr and CuI unstable, and halides with less Cu too stable.", "r²SCAN+U+rVV10 can choose the wrong magnetic order, or give one to a crystal that really has none."], "caution": "The crystal's structure or ground state is in some doubt; see the notes after the results.", "structure": {"cell": {"a": 6.574, "b": 11.582, "c": 12.618, "beta": 81.1}, "sites": [["Cu", "2a", 0, 0, 0], ["Mn", "2d", 0, 0.5, 0.5], ["Mn", "4g", 0, 0.3278, 0], ["Mn", "4h", 0, 0.1675, 0.5], ["Br", "4i", 0.1298, 0, 0.6219], ["Br", "4i", 0.2718, 0, 0.113], ["Br", "8j", 0.1295, 0.3335, 0.6232], ["Br", "8j", 0.2064, 0.1643, 0.878]], "relaxed_in": "r²SCAN+U+rVV10 (U = 1.7 eV on Mn)", "starting_structure": "a guess, made by putting other elements into another crystal's structure, and relaxing or resizing it with learned potentials"}, "values": {"is_altermagnet": false, "largest_spin_moment_within_a_sphere_μB": 4.55}, "ground_state": {"method": "r²SCAN+U+rVV10", "program": "dft", "energy_above_hull_meV_per_atom": 14, "magnetic_order": "antiferromagnetic"}, "notes_on_the_results": {"notes": ["In the calculated order, spins are opposed in all of the Mn2–Mn2 pairs at 3.75 Å and in all of the Cu–Mn2 pairs at 3.80 Å. An element's sites are numbered as they come in the structure. The real crystal's pattern can be another.", "It isn't an altermagnet, since a translation takes one spin's atoms to the other's, which makes the two spins' bands the same at every k-point. None of the orders that were searched is one.", "The remaining notes are on the crystal's structure and ground state.", "The crystal has moments on Cu, which has no U, and in our tests on such compounds the gap in r²SCAN+U+rVV10 was typically a third of HSE06's."]}}